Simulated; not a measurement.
{"formula": "CaMgAsI", "space_group": "R-3m", "property": "electric field gradients and quadrupole couplings", "method": {"name": "r²SCAN+rVV10", "program": "dft", "known_error": "In our tests on 74 crystals, 83 quadrupole couplings of various elements lay typically 10% from the measured ones, and within 25% four times in five, though small ones can be far off."}, "notes": ["The gradients are for atoms at rest. Vzz is the tensor's principal value of largest size. A coupling is the size of eQVzz/h, for the isotope's tabulated quadrupole moment Q (Stone, IAEA, INDC(NDS)-0833, 2021).", "Spin–orbit coupling is left out, which can move the gradients at and beside I. In our tests it moved some heavy elements' by next to nothing, and Bi's in Bi₂Se₃ by over half.", "The remaining notes are on the crystal's structure and ground state.", "The gap in r²SCAN+rVV10 is typically 20 to 30% too narrow, by our tests.", "With spin–orbit coupling a gap in r²SCAN+rVV10 is usually too narrow, so it needn't be nearer the real one than the gap without."], "structure": {"cell": {"a": 4.362, "c": 42.595}, "sites": [["Ca", "6c", 0, 0, 0.0832], ["Mg", "6c", 0, 0, 0.3111], ["As", "6c", 0, 0, 0.3748], ["I", "6c", 0, 0, 0.2075]], "relaxed_in": "r²SCAN+rVV10", "starting_structure": "a calculated one from the Alexandria database"}, "values": {"sites": {"Ca": {"Vzz_1e21_V_per_m2": -0.113, "asymmetry": 0.0, "isotope": "43Ca", "quadrupole_coupling_size_MHz": 0.111, "highest_NQR_line_MHz": 0.024}, "Mg": {"Vzz_1e21_V_per_m2": 0.165, "asymmetry": 0.0, "isotope": "25Mg", "quadrupole_coupling_size_MHz": 0.795, "highest_NQR_line_MHz": 0.239}, "As": {"Vzz_1e21_V_per_m2": -0.101, "asymmetry": 0.0, "isotope": "75As", "quadrupole_coupling_size_MHz": 0.756, "highest_NQR_line_MHz": 0.378}, "I": {"Vzz_1e21_V_per_m2": 2.24, "asymmetry": 0.0, "Vzz_axis": "along c", "isotope": "127I", "quadrupole_coupling_size_MHz": 37.2, "highest_NQR_line_MHz": 11.2}}}, "ground_state": {"method": "r²SCAN+rVV10", "program": "dft", "energy_above_hull_meV_per_atom": 5, "magnetic_order": "none"}, "notes_on_the_results": {"notes": ["By Löwdin's projections, I's p orbital along the axis of Vzz holds 1.80 electrons, and the two across it 1.80 each on average. These counts move charge from anions to cations, so they compare only between sites with like neighbours, and to about 0.03 electron. In our tests an imbalance of under 0.2 electron followed the gradient poorly."]}, "run_times": {"this_property": ["r²SCAN+rVV10 single point with electric field gradients (8 atoms, 196 k-points): 34 s on 4 vCPUs (Intel Xeon).", "r²SCAN+rVV10 single point (8 atoms, 196 k-points): 32 s on 4 vCPUs (Intel Xeon).", "Together these used 4.4 vCPU-minutes."]}}